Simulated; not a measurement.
{"formula": "CaNi3B2", "space_group": "P6_422", "property": "relaxed structure and formation energy", "method": {"name": "r²SCAN", "program": "dft", "known_error": "On alloys and other crystals with few anions or none in our tests, it missed measured formation enthalpies by 0.05 eV per atom and volumes by 1.5% on average. Its competing phases and elements may have used any of our builds. Put on one zero, their energies agreed within 0.13 meV per atom in nine of ten, but about one magnetic run in fifty ended in another state."}, "notes": ["A learned potential took the relaxation's first steps, and DFT finished it. No distortion of lower symmetry was looked for, except any that an order of spins or orbitals brings, so the crystal may be unstable against one.", "The hull is built from a list of measured and predicted phases of these elements, in the same method. Most of those were relaxed by a learned potential and then loosely by DFT, which in a few left the potential's cell as it was.", "In our tests the cohesive energies of 22 transition metals missed by 0.4 eV per atom on average, and a compound carries its elements' errors in proportion.", "The states at the Fermi level are averaged over about 0.1 eV.", "A label such as Ni1 counts that element's sites, in the structure's order.", "The formation energy is relative to fcc Ca, ferromagnetic fcc Ni and α-rhombohedral B.", "Our list of phases has no other structure of this formula, so none was compared."], "values": {"formation_energy_eV_per_atom": -0.359, "energy_above_hull_meV_per_atom": 21, "cohesive_energy_eV_per_atom": 5.1, "band_gap_eV": 0.0, "states_at_fermi_level_per_eV_per_atom": 0.3, "unenhanced_sommerfeld_coefficient_mJ_per_K2_per_mol_of_atoms": 0.71, "density_g_per_cm3": 6.13, "volume_Å3_per_atom": 10.73, "magnetic_order": "none", "dimensions_of_bonding": 3, "is_polar": false, "nearest_neighbours_Å": {"Ni–B": 2.03, "Ca–B": 2.74}, "neighbours": {"Ca": "4 B at 2.74 Å, 12 Ni (4 at 2.78, 4 at 2.91 and 4 at 3.07 Å) and 2 Ca at 2.95 Å [2 more B at 3.24 Å]", "Ni1": "4 B at 2.21 Å, 6 Ni (4 at 2.53 and 2 at 2.66 Å) and 4 Ca at 2.91 Å", "Ni2": "4 B (2 at 2.03 and 2 at 2.08 Å), 5 Ni (2 at 2.53, 2 at 2.58 and 1 at 2.66 Å) and 4 Ca (2 at 2.78 and 2 at 3.07 Å)", "B": "6 Ni (2 at 2.03, 2 at 2.08 and 2 at 2.21 Å), 1 B at 2.21 Å and 2 Ca at 2.74 Å"}, "lowest_mixture_of_other_formulas": [{"formula": "CaNi2B2", "space_group": "C2/c", "share_of_atoms": 0.53, "formation_energy_eV_per_atom": -0.413, "structure_is_from": "our own calculations"}, {"formula": "CaNi12B6", "space_group": "R-3m", "share_of_atoms": 0.288, "formation_energy_eV_per_atom": -0.36, "structure_is_from": "the Materials Project"}, {"formula": "Ca3Ni7B2", "space_group": "R-3m", "share_of_atoms": 0.182, "formation_energy_eV_per_atom": -0.316, "structure_is_from": "the Materials Project"}], "energy_above_that_mixture_meV_per_atom": 21}, "structure": {"cell": {"a": 5.021, "c": 8.846}, "sites": [["Ca", "3a", 0, 0, 0], ["Ni", "3d", 0.5, 0, 0.5], ["Ni", "6f", 0.5, 0, 0.1996], ["B", "6i", 0.3729, 0.7458, 0]], "relaxed_in": "r²SCAN", "before_relaxation": {"source": "a guess, made by putting other elements into another crystal's structure, and relaxing or resizing it with learned potentials", "space_group": "P6_422", "cell": {"a": 5.013, "c": 8.886}, "sites": [["Ca", "3a", 0, 0, 0], ["Ni", "3d", 0.5, 0, 0.5], ["Ni", "6f", 0.5, 0, 0.2014], ["B", "6i", 0.3794, 0.7588, 0]]}}, "notes_on_the_results": {"notes": ["The relaxed crystal is itself among the listed phases, one built by analogy with a form of MgNi₃B₂.", "No lower state came from starting with parallel or opposed spins."]}, "run_times": {"relaxation_and_ground_state": ["The learned potential PET-OMat, first guess at the structure, which DFT may not use (18 atoms): 13 s on 4 vCPUs (AMD EPYC).", "r²SCAN single point, 7 runs (18 atoms): from 10 s (196 k-points, light settings) to 28 s (600 k-points) on 4 vCPUs (AMD EPYC), summing to 2.2 min.", "r²SCAN single point, 5 runs (spin-polarised, light settings): from 35 s (18 atoms, 196 k-points) to 1.7 min (36 atoms, 96 k-points) on 16 vCPUs (Intel Xeon), summing to 5.9 min.", "r²SCAN relaxation (18 atoms, 320 k-points, 7 steps): 39 s on 16 vCPUs (Intel Xeon).", "r²SCAN single point with band energies (18 atoms, 320 k-points, bands at 125 k-points): 29 s on 16 vCPUs (Intel Xeon).", "Together these used 2.0 vCPU-hours."]}}